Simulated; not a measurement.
{"formula": "La2Ni4SnAs3", "space_group": "P-4m2", "property": "orbital make-up of the electronic states", "method": {"name": "r²SCAN, with Löwdin's projections of the states", "program": "our DFT code", "known_error": "In our tests on 61 crystals, our DFT code and VASP agreed within 0.05 eV on a centre and 1 point on a share nine times in ten, but another choice of orbitals often changes a share by 10 to 60% of itself, and typically moves a centre by 0.1 eV, or by 0.3 for an early metal's d and 0.7 for a metal's p."}, "notes": ["Our DFT code projects the states on free atoms' orbitals, made orthogonal by Löwdin's method, and our own script averages over energy, so counts and shares are approximate.", "A shell's centre is the mean energy of the middle 80% of its filled states, over all its element's atoms, and its marks are the means around their 10% and 90% points. Its count includes its share of the bonds, so a formally empty shell has one too.", "Energies are from the Fermi level, and states are counted down to −12 eV, or −17 for La 5d, Sn 5s, Sn 5p, As 4s and As 4p. A shell may have gaps between its marks, so its centre is a mean and needn't be a level. Weight in a distant band can pull a mark far out, and the centre too.", "Densities of states are of both spins, and are converged to about 5%, except beside narrow peaks and in dips. Those at the Fermi level are averaged over about 0.1 eV, so beside a steep edge they take in its tail.", "The rest of the states lies in shells that aren't named, such as most elements' outer s, or in no orbital, as between the atoms. Most metals' empty p shells aren't projected on, so their neighbours' counts and shares take in part of that weight.", "The d shell of La is wide enough to take in part of the neighbours' states, so its weight in the filled states and at the Fermi level can be too high.", "The f shell of La is empty in the free atom, so its count is mixed in from other states, and its weight in the filled states and at the Fermi level depends much on the projection.", "These states are calculated without spin–orbit coupling, which would split Sn 5p."], "values": {"filled_shells": {"La 5d": {"electrons_per_atom": 2.3, "centre_eV": -2.92, "lower_mark_eV": null, "upper_mark_eV": -0.4}, "La 4f": {"electrons_per_atom": 0.2, "centre_eV": -1.86, "lower_mark_eV": -4.9, "upper_mark_eV": -0.2}, "Ni 3d": {"electrons_per_atom": 8.9, "centre_eV": -1.9, "lower_mark_eV": -3.5, "upper_mark_eV": -0.8}, "Sn 5s": {"electrons_per_atom": 1.4, "centre_eV": -7.78, "lower_mark_eV": -10.2, "upper_mark_eV": -2.6}, "Sn 5p": {"electrons_per_atom": 2.7, "centre_eV": -3.53, "lower_mark_eV": null, "upper_mark_eV": -0.8}, "As 4s": {"electrons_per_atom": 1.6, "centre_eV": -11.68, "lower_mark_eV": -12.5, "upper_mark_eV": -7.4}, "As 4p": {"electrons_per_atom": 3.7, "centre_eV": -4.03, "lower_mark_eV": -6.0, "upper_mark_eV": -1.3}}, "states_at_the_fermi_level_per_eV_per_atom": 0.55, "mean_states_per_eV_per_atom_in_ranges_from_the_fermi_level": {"−1.5 to 0 eV": 0.94, "−0.3 to 0 eV": 0.57, "0 to 0.3 eV": 0.47, "0 to 1.5 eV": 0.32}, "shares_at_the_fermi_level_percent": {"Ni 3d": 47, "As 4p": 18, "La 5d": 17, "Sn 5p": 5, "La 4f": 4, "As 4s": 2, "Sn 5s": 2, "the rest": 5}, "states_at_the_fermi_level_per_eV_per_atom_of_its_element": {"La 5d": 0.46, "La 4f": 0.097, "Ni 3d": 0.65, "Sn 5s": 0.086, "Sn 5p": 0.28, "As 4s": 0.035, "As 4p": 0.34}}, "structure": {"cell": {"a": 4.242, "c": 9.869}, "sites": [["La", "2g", 0, 0.5, 0.2337], ["Ni", "1a", 0, 0, 0], ["Ni", "1b", 0.5, 0.5, 0], ["Ni", "2g", 0, 0.5, 0.6355], ["Sn", "1c", 0.5, 0.5, 0.5], ["As", "1d", 0, 0, 0.5], ["As", "2g", 0, 0.5, 0.8766]], "relaxed_in": "r²SCAN", "starting_structure": "a calculated one from the Alexandria database"}, "ground_state": {"method": "r²SCAN", "program": "our DFT code", "energy_above_hull_meV_per_atom": 71, "magnetic_order": "none"}, "notes_on_the_results": {"notes": ["Part of La 5d lies far down, among the s bands, which pull its lower mark down to −8.8 eV, so that isn't given as a value.", "Part of Sn 5p lies far down, among the s bands, which pull its lower mark down to −8.4 eV, so that isn't given as a value.", "Within 1.5 eV of the Fermi level the density of states, per eV and atom and averaged over about 0.1 eV, is highest (1.93) at the lower end of that range. Within 1.5 eV of the Fermi level it is lowest (0.19) at +0.70 eV."]}, "run_times": {"this_property": ["Our DFT code, r²SCAN single point with density of states (10 atoms, 324 k-points, 1,792-point k-mesh for the density of states): 55 s on 16 vCPUs (Intel Xeon)."]}}